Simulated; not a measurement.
{"formula": "NiPdAuIn", "space_group": "F-43m", "property": "plasma frequency and Fermi velocity", "method": {"name": "r²SCAN", "program": "The DFT code and BoltzTraP2 26.3.1", "known_error": "In our tests on 28 metals, its plasma frequencies missed the measured ones by 13% in the median and were mostly too high, most of all in the magnets Fe and FeSn, at 1.7 and 2.6 times the measured."}, "notes": ["BoltzTraP2 interpolated the bands from 120 irreducible k-points. The sums over the Fermi surface are at 300 K, without spin–orbit coupling. The plasma frequency is Drude's, unscreened. All electrons are taken to have one mean free path λ, which isn't calculated. Correlations that make electrons heavier are left out."], "structure": {"cell": {"a": 6.3}, "sites": [["Ni", "4a", 0, 0, 0], ["Pd", "4b", 0.5, 0.5, 0.5], ["Au", "4c", 0.25, 0.25, 0.25], ["In", "4d", 0.75, 0.75, 0.75]], "relaxed_in": "r²SCAN", "starting_structure": "a calculated one from the Open Quantum Materials Database"}, "values": {"plasma_frequency_eV": 6.57, "rms_fermi_velocity_1e5_m_per_s": 7.4, "resistivity_times_mean_free_path_1e-16_ohm_m2": 8.54}, "ground_state": {"method": "r²SCAN", "program": "dft", "energy_above_hull_meV_per_atom": 90, "magnetic_order": "none"}, "notes_on_the_results": {"notes": ["On their own k-mesh, these sums have 0.47 states per eV and atom at the Fermi level."]}, "run_times": {"this_property": ["r²SCAN single point with band energies, 3 runs (4 atoms, 9×9×9 k-mesh): from 9 s (bands at 120 k-points) to 27 s (bands at 320 k-points) on 4 vCPUs (Intel Xeon), summing to 51 s.", "BoltzTraP2, band interpolation and Boltzmann transport, 2 runs (4 atoms, 3 bands): 9 s (56 irreducible k-points) and 10 s (120 irreducible k-points) on 4 vCPUs.", "Together these used 4.7 vCPU-minutes."]}}